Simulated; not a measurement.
{"material": "amorphous SiO₂/largely crystalline HfO₂ with an oxide layer of 75% Tb and 25% Sc", "family": "dipole layers between amorphous silica and largely crystalline hafnia", "design": {"dopant": "Sc", "codopant": "Tb", "share": 75}, "added_cations_1e14_per_cm2": {"Sc": 1.81, "Tb": 5.44}, "method": "Learned potentials made this structure. NEP89 quenched the two films, and PET-MAD relaxed them, and then, with every mass set to 25 u, melted the middle of the stack at 5000 K, held it at 3200 K for 4.5 ps, cooled it to 1400 K in 9 ps and then to 100 K, and relaxed it. r²SCAN in our DFT code at 500 eV (PAW, Γ point, dipole correction) then relaxed it for up to 12 steps, towards 0.12 eV/Å. Atoms tagged 0 stayed where the potentials put them, and those tagged 2 moved as one body. The undoped stacks' and crystalline oxides' values were calculated beforehand in our DFT code, with the same PAW files. A threshold shift is the vacuum step of a blank, which is the same stack with a layer of HfO₂, less this stack's. The learned potential is poor for open 4f shells, so it melted Y in place of Tb, and only the DFT relaxation tells the two apart. There Tb is trivalent, with its 4f electrons held in the core, so their levels are left out of the gap.", "check_against_measurements": "This method missed its check: for six elements, differences between mean shifts were 0.32 V off, where 0.25 was allowed and predicting no change gives 0.44. That supports a large change's direction, and not its size. The other quantities are unchecked. Measured with Sc alone, in other stacks: −0.05 V for a whole film of its oxide, with fixed charge taken out (Adachi et al., ECS Transactions 11(4), 157, 2007). No measured shift was compared for Tb.", "limits": "There is no silicon channel, gate metal or fixed charge, and the layer was put at the interface by hand. The potentials have no explicit long-range electrostatics. PET-MAD's energies favour large dipoles more than r²SCAN's do, so it probably exaggerates differences between layers. The slab's free faces can set its gap. The melt's height is fixed by an assumed volume for each oxide, which the added thickness mostly repeats.", "note": "This is one small glass. Its step scatters from glass to glass by 0.6 to 1.2 V, depending on the layer, so only the mean of many is a prediction. A state's shares are as our DFT code divides it among the atoms, and another division would give other shares.", "caution": "Some of these results are doubtful; see the notes after them.", "zero_of_the_shifts": "The blank only adds HfO₂ to HfO₂, which should shift nothing, yet its vacuum step lies 0.26 ± 0.05 V from that of the stack with no layer, for an unknown cause. So the zero of these shifts is unsure by about that much, and those from the blank were mostly more negative than the measured ones. This layer's mean shift is negative from the blank and positive from the stack with no layer, so the calculation doesn't show which way it moves a threshold.", "threshold_shift_of_all_cells_V": {"mean": -0.254, "standard_error": 0.078, "cells": 127, "mean_from_the_stack_with_no_layer": 0.014}, "r2SCAN": {"vacuum_step_hafnia_less_silica_eV": -1.537, "slab_gap_eV": 4.183, "highest_filled_state_shares": {"Si": 0.0, "O": 0.94, "Hf": 0.03, "Tb": 0.02, "Sc": 0.01}, "lowest_empty_state_shares": {"Si": 0.0, "O": 0.39, "Hf": 0.6, "Tb": 0.0, "Sc": 0.0}, "threshold_shift_V": 0.011, "largest_force_left_eV_per_angstrom": 0.071, "dopants": {"Sc": {"effective_coordination_number": 5.13, "oxygen_bond_angstrom": 2.062, "share_of_its_oxygens_on_Si": 0.44, "share_of_its_oxygens_on_Hf": 0.56}, "Tb": {"effective_coordination_number": 5.22, "oxygen_bond_angstrom": 2.274, "share_of_its_oxygens_on_Si": 0.5, "share_of_its_oxygens_on_Hf": 0.58}}, "Si_O_Si_bridges": 41, "oxygens_on_one_Si": 14, "O_O_bonds": 0}, "structure_from_the_learned_potentials": {"cell_angstrom": [10.5, 10.5, 29.0], "elements": "Si Si O O Si O Si O Si Si O O O O O O Si O O Si O O Si O O O O O Si O O O O Si O O Si Si O O Si O Si Si O O Si Si O O O O O O Si O O O O O O O Si O O Si O Si Si O O Si O O O Hf Hf O Hf Hf O Hf Hf O O O O O O Hf O O O O O O O O O Hf Hf O O O Hf Hf O O O Hf O O O O Hf O Hf O O Hf Hf O Hf Hf Hf Hf O O O O O Hf O Hf O O O O O Hf O O O Hf O O O O O Tb Tb O O O Sc O Sc O O Tb O Tb Tb Tb", "tags": "10101111000111100010000110110000000110011110001110101001110001100001000111221222111212212211122122212112111212222121112212112121112222112121112211111111111111111111", "positions_angstrom": [[9.495, 1.623, 13.413], [3.743, 7.962, 6.15], [2.182, 6.788, 13.951], [6.683, 7.696, 8.045], [9.969, 4.875, 10.855], [1.309, 7.919, 9.429], [3.76, 7.176, 13.946], [2.712, 5.62, 9.213], [7.82, 4.75, 7.203], [2.595, 2.684, 7.479], [5.491, 1.182, 6.316], [7.969, 2.094, 13.009], [6.762, 5.942, 13.1], [4.455, 6.932, 12.477], [3.727, 8.778, 14.256], [7.615, 5.301, 8.721], [2.109, 6.927, 8.459], [10.08, 1.79, 8.316], [6.276, 6.789, 10.519], [6.416, 6.373, 8.929], [4.412, 10.348, 8.278], [3.906, 3.559, 7.798], [4.159, 0.345, 6.742], [9.76, 8.991, 10.611], [6.645, 8.385, 12.883], [9.396, 4.462, 7.04], [2.51, 3.039, 11.738], [6.01, 10.155, 10.572], [6.806, 7.455, 6.433], [1.114, 6.364, 7.327], [6.284, 1.548, 8.813], [2.072, 2.208, 8.916], [2.573, 7.153, 5.298], [4.028, 4.717, 8.919], [5.128, 5.672, 8.266], [8.545, 4.504, 11.473], [10.183, 7.848, 9.528], [6.64, 1.864, 7.247], [7.368, 5.939, 6.178], [9.365, 0.141, 12.583], [5.212, 2.268, 14.073], [0.586, 4.945, 12.115], [0.047, 10.153, 11.473], [9.496, 8.738, 6.505], [3.752, 9.564, 5.85], [1.523, 3.654, 6.806], [4.012, 2.793, 11.215], [0.56, 2.155, 9.518], [4.492, 4.064, 10.326], [0.493, 5.216, 5.11], [9.897, 6.331, 10.087], [6.892, 3.44, 6.97], [3.971, 2.234, 15.138], [9.544, 8.254, 8.066], [1.056, 6.641, 5.735], [0.096, 3.64, 9.99], [1.248, 9.649, 12.357], [0.429, 0.906, 10.525], [3.296, 7.754, 7.714], [2.926, 1.389, 6.589], [8.011, 1.134, 6.85], [5.005, 2.688, 12.493], [1.334, 3.545, 12.714], [10.473, 7.84, 5.553], [5.292, 7.533, 5.817], [9.605, 1.288, 6.822], [10.063, 10.273, 6.44], [5.211, 0.548, 9.527], [0.107, 3.94, 6.102], [7.954, 8.522, 5.963], [10.096, 2.412, 5.713], [6.052, 7.037, 12.131], [3.392, 9.001, 19.202], [5.683, 9.115, 16.329], [1.904, 4.051, 22.073], [8.624, 0.55, 23.455], [6.944, 2.406, 18.306], [4.623, 7.555, 21.88], [3.377, 0.552, 23.464], [6.038, 2.301, 22.354], [0.051, 5.287, 16.207], [4.615, 7.488, 19.78], [1.805, 2.292, 18.573], [9.875, 4.054, 21.869], [0.354, 2.32, 20.236], [9.874, 0.552, 21.873], [4.673, 2.305, 23.831], [5.632, 0.828, 17.966], [4.623, 0.555, 21.877], [0.791, 5.802, 22.355], [0.506, 0.574, 18.255], [3.049, 3.718, 17.865], [7.626, 5.988, 16.474], [9.872, 7.553, 21.87], [1.904, 7.554, 22.075], [0.456, 7.904, 17.917], [9.922, 2.304, 23.829], [7.482, 9.303, 23.878], [7.481, 5.798, 23.884], [7.634, 4.153, 13.223], [6.038, 9.302, 22.357], [3.053, 0.743, 18.071], [5.591, 4.173, 17.959], [2.231, 2.302, 23.89], [10.127, 7.58, 19.77], [9.537, 6.983, 16.645], [3.148, 2.364, 20.083], [2.232, 9.302, 23.889], [5.899, 5.672, 20.239], [3.376, 7.552, 23.466], [7.153, 0.552, 22.063], [4.623, 4.059, 21.879], [1.903, 0.552, 22.076], [8.261, 8.534, 16.524], [0.79, 2.301, 22.358], [5.714, 2.311, 20.136], [9.902, 4.162, 19.676], [3.424, 5.922, 19.579], [9.922, 9.298, 23.829], [8.627, 7.548, 23.456], [9.751, 0.324, 19.796], [7.48, 2.299, 23.878], [4.471, 0.622, 19.662], [7.045, 5.627, 18.391], [0.79, 9.301, 22.358], [1.777, 9.504, 18.108], [7.154, 4.052, 22.064], [0.743, 9.301, 20.213], [9.844, 1.608, 14.964], [8.994, 6.218, 18.733], [7.15, 7.55, 22.071], [3.376, 4.052, 23.465], [9.922, 5.799, 23.826], [8.626, 4.049, 23.454], [0.515, 5.761, 20.264], [6.042, 7.373, 18.36], [4.673, 5.802, 23.841], [10.197, 7.493, 14.796], [2.23, 5.802, 23.885], [4.266, 4.13, 19.668], [0.14, 3.397, 17.983], [7.898, 2.942, 16.729], [4.675, 9.304, 23.835], [6.036, 5.799, 22.362], [5.71, 0.726, 14.075], [7.97, 3.918, 19.344], [8.17, 0.958, 18.865], [4.144, 1.433, 10.386], [2.125, 9.608, 16.196], [7.016, 9.455, 18.094], [4.207, 10.44, 15.784], [6.052, 3.56, 14.598], [8.74, 9.029, 19.592], [1.767, 3.993, 14.186], [0.48, 5.637, 14.305], [9.201, 4.403, 14.272], [9.659, 3.345, 16.063], [4.568, 6.321, 15.109], [5.73, 9.448, 20.18], [6.628, 7.59, 15.233], [0.18, 2.415, 12.643], [6.958, 10.479, 12.402], [1.381, 8.828, 14.292], [4.224, 4.26, 16.039]]}, "structure_after_r2SCAN": {"cell_angstrom": [10.5, 10.5, 29.0], "elements": "Si Si O O Si O Si O Si Si O O O O O O Si O O Si O O Si O O O O O Si O O O O Si O O Si Si O O Si O Si Si O O Si Si O O O O O O Si O O O O O O O Si O O Si O Si Si O O Si O O O Hf Hf O Hf Hf O Hf Hf O O O O O O Hf O O O O O O O O O Hf Hf O O O Hf Hf O O O Hf O O O O Hf O Hf O O Hf Hf O Hf Hf Hf Hf O O O O O Hf O Hf O O O O O Hf O O O Hf O O O O O Tb Tb O O O Sc O Sc O O Tb O Tb Tb Tb", "tags": "10101111000111100010000110110000000110011110001110101001110001100001000111221222111212212211122122212112111212222121112212112121112222112121112211111111111111111111", "positions_angstrom": [[9.616, 1.617, 13.41], [3.743, 7.962, 6.15], [2.086, 6.867, 13.747], [6.683, 7.696, 8.045], [9.994, 4.878, 10.834], [1.31, 7.929, 9.42], [3.665, 7.244, 13.79], [2.71, 5.617, 9.217], [7.82, 4.75, 7.203], [2.595, 2.684, 7.479], [5.491, 1.182, 6.316], [8.11, 2.072, 12.948], [6.692, 5.888, 13.03], [4.424, 6.985, 12.358], [3.638, 8.833, 14.112], [7.615, 5.301, 8.721], [2.109, 6.927, 8.459], [10.08, 1.79, 8.316], [6.297, 6.799, 10.495], [6.416, 6.373, 8.929], [4.412, 10.348, 8.278], [3.906, 3.559, 7.798], [4.159, 0.345, 6.742], [9.749, 9.026, 10.581], [6.663, 8.352, 12.841], [9.396, 4.462, 7.04], [2.648, 3.062, 11.783], [6.022, 10.154, 10.57], [6.806, 7.455, 6.433], [1.114, 6.364, 7.327], [6.284, 1.548, 8.813], [2.072, 2.208, 8.916], [2.573, 7.153, 5.298], [4.028, 4.717, 8.919], [5.128, 5.672, 8.266], [8.566, 4.498, 11.428], [10.188, 7.86, 9.521], [6.64, 1.864, 7.247], [7.368, 5.939, 6.178], [9.55, 0.095, 12.652], [5.268, 2.218, 13.965], [0.632, 4.908, 12.088], [0.12, 10.155, 11.406], [9.496, 8.738, 6.505], [3.752, 9.564, 5.85], [1.523, 3.654, 6.806], [4.105, 2.77, 11.168], [0.56, 2.182, 9.497], [4.544, 4.064, 10.304], [0.493, 5.216, 5.11], [9.914, 6.351, 10.108], [6.892, 3.44, 6.97], [3.902, 2.169, 14.852], [9.544, 8.254, 8.066], [1.056, 6.641, 5.735], [0.121, 3.673, 9.944], [1.401, 9.613, 12.126], [0.383, 0.974, 10.532], [3.296, 7.754, 7.714], [2.926, 1.389, 6.589], [8.011, 1.134, 6.85], [5.205, 2.582, 12.35], [1.457, 3.572, 12.721], [10.473, 7.84, 5.553], [5.292, 7.533, 5.817], [9.605, 1.288, 6.822], [10.063, 10.273, 6.44], [5.22, 0.535, 9.519], [0.107, 3.94, 6.102], [7.954, 8.522, 5.963], [10.096, 2.412, 5.713], [6.032, 7.028, 12.082], [3.304, 8.953, 18.967], [5.566, 9.085, 16.198], [1.808, 4.061, 21.856], [8.528, 0.56, 23.238], [6.834, 2.424, 18.076], [4.527, 7.566, 21.662], [3.281, 0.562, 23.247], [5.942, 2.312, 22.137], [0.051, 5.344, 16.064], [4.545, 7.483, 19.551], [1.709, 2.287, 18.4], [9.779, 4.065, 21.652], [0.257, 2.33, 20.033], [9.778, 0.563, 21.655], [4.577, 2.316, 23.614], [5.522, 0.849, 17.736], [4.527, 0.566, 21.66], [0.695, 5.812, 22.137], [0.408, 0.588, 18.054], [2.945, 3.685, 17.634], [7.61, 5.956, 16.283], [9.776, 7.564, 21.652], [1.808, 7.564, 21.857], [0.364, 7.912, 17.718], [9.826, 2.315, 23.612], [7.386, 9.313, 23.661], [7.385, 5.808, 23.666], [7.616, 4.118, 13.146], [5.942, 9.312, 22.139], [2.96, 0.733, 17.913], [5.497, 4.163, 17.754], [2.135, 2.313, 23.673], [10.04, 7.591, 19.562], [9.45, 7.001, 16.466], [3.058, 2.384, 19.89], [2.136, 9.313, 23.672], [5.818, 5.679, 20.028], [3.28, 7.563, 23.249], [7.057, 0.562, 21.846], [4.527, 4.07, 21.662], [1.807, 0.563, 21.859], [8.186, 8.546, 16.323], [0.694, 2.312, 22.141], [5.627, 2.313, 19.924], [9.798, 4.19, 19.486], [3.35, 5.918, 19.348], [9.826, 9.309, 23.612], [8.531, 7.559, 23.238], [9.649, 0.348, 19.583], [7.384, 2.31, 23.66], [4.398, 0.643, 19.458], [6.949, 5.604, 18.175], [0.694, 9.312, 22.14], [1.679, 9.503, 17.93], [7.058, 4.063, 21.847], [0.661, 9.318, 20.002], [9.91, 1.616, 14.969], [8.892, 6.218, 18.565], [7.054, 7.56, 21.854], [3.28, 4.062, 23.248], [9.826, 5.81, 23.609], [8.53, 4.06, 23.236], [0.429, 5.778, 20.059], [5.983, 7.365, 18.139], [4.577, 5.813, 23.624], [10.097, 7.492, 14.599], [2.134, 5.813, 23.668], [4.186, 4.137, 19.437], [0.078, 3.443, 17.818], [7.833, 2.961, 16.534], [4.579, 9.315, 23.618], [5.94, 5.81, 22.145], [5.827, 0.706, 14.057], [7.879, 3.912, 19.137], [8.065, 0.982, 18.672], [4.12, 1.418, 10.328], [2.023, 9.634, 16.03], [6.937, 9.476, 17.902], [4.118, 10.461, 15.681], [6.006, 3.554, 14.499], [8.663, 9.046, 19.396], [1.926, 4.106, 14.171], [0.426, 5.7, 14.174], [9.202, 4.394, 14.157], [9.611, 3.391, 15.963], [4.418, 6.351, 14.953], [5.632, 9.459, 19.965], [6.517, 7.548, 15.115], [0.349, 2.402, 12.71], [7.052, 10.45, 12.375], [1.267, 8.898, 14.126], [3.859, 4.248, 15.686]]}, "notes_on_the_results": {"known_limit": "Where our DFT code holds a lanthanide's 4f shell in the core, it uses pslibrary's PAW files with an added f projector. That projector was set by agreement with VASP, so a repeat in VASP isn't wholly independent. "}, "run_times": ["melt and quench of 2 cells with the learned potential PET-MAD, 64 runs (164 atoms): 1,965 to 4,419 s each on 4 vCPUs (AMD EPYC, Intel Xeon).", "r²SCAN relaxation in our DFT code, 128 runs (164 atoms): 109 to 863 s each on 16 vCPUs (AMD EPYC, Intel Xeon).", "HSE06 single point in our DFT code, 4 runs (164 atoms): 542 to 845 s each on 16 vCPUs (AMD EPYC, Intel Xeon)."]}